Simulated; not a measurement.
{"formula": "CuFe(PO4)2", "space_group": "P2_1/m", "property": "refractive index and optical absorption", "method": {"name": "r²SCAN+U by independent particles, moved to HSE06's gap, without excitons, local fields, phonons or spin–orbit coupling", "program": "dft", "known_error": "We have no test on magnets, and in our tests on 54 other crystals with direct gaps over 1.2 eV, it missed the refractive index measured below the gap by 3% on average."}, "notes": ["HSE06 can hold up moments and open a false gap in a compound that is really a metal, as many with one d electron or a mixed valence are.", "The onsets share the error of HSE06's gap. In our tests on 44 magnetic insulators of 3d metals, HSE06 missed the measured gap, mostly an edge of absorption, by 0.7 eV on average, and was usually too wide.", "The remaining notes are on the crystal's structure and ground state.", "r²SCAN binds monovalent Cu in oxides too weakly against divalent Cu and the metal, by about 0.1 eV for each Cu atom in our test against measurement. So it makes Cu₂O unstable against CuO and Cu, though the real one is stable.", "In our tests on oxides, the gap in r²SCAN with a U missed measured ones by 0.5 eV on average, and was about as often too wide as too narrow.", "r²SCAN+U can choose the wrong magnetic order, or give one to a crystal that really has none."], "caution": "Some of these results are doubtful; see the notes after them.", "values": {"refractive_index_at_long_wavelengths": 2.26, "electronic_permittivity": 5.09, "refractive_index_at_589_nm": 2.42, "refractive_index_at_589_nm_by_polarisation": {"at 29° from a": 1.78, "along b": 2.26, "at 35° from c": 3.06}, "birefringence_at_long_wavelengths": 0.746, "birefringence_at_589_nm": 1.283, "abbe_number": null, "onset_of_direct_absorption_at_1_per_μm_eV": 1.25, "onset_above_band_gap_eV": 0.0, "onset_of_direct_absorption_at_10_per_μm_eV": 1.67, "direct_absorption_at_589_nm_per_μm": 9.3, "efficiency_of_an_ideal_solar_cell_0.5_μm_thick_by_direct_absorption_percent": 32.9}, "structure": {"cell": {"a": 4.924, "b": 5.884, "c": 10.008, "beta": 95.68}, "sites": [["Cu", "2e", 0.1483, 0.25, 0.1927], ["Fe", "2e", 0.4436, 0.25, 0.7064], ["P", "2e", 0.6164, 0.25, 0.3997], ["P", "2e", 0.9499, 0.25, 0.893], ["O", "2e", 0.2462, 0.25, 0.8715], ["O", "2e", 0.3001, 0.25, 0.3636], ["O", "2e", 0.6516, 0.25, 0.5523], ["O", "2e", 0.9059, 0.25, 0.0426], ["O", "4f", 0.2264, 0.5557, 0.1797], ["O", "4f", 0.2609, 0.5377, 0.6601]], "relaxed_in": "r²SCAN+U (U = 2.5 eV on Fe)", "starting_structure": "a calculated one from the Materials Project"}, "ground_state": {"method": "r²SCAN+U", "program": "dft", "energy_above_hull_meV_per_atom": 56, "magnetic_order": "antiferromagnetic"}, "notes_on_the_results": {"notes": ["Every transition is moved up by 0.96 eV, which makes the least direct gap 1.25 eV, as in HSE06. That is also its band gap.", "The transition across r²SCAN+U's least direct gap is weak: its Kane energy 2|p|²/m is 0.02 eV, as a mean over polarisations. No transition at that point up to 3.0 eV higher has a mean Kane energy of 1 eV.", "Some polarisation reaches 1 per μm at 1.25 eV, and at 1.39 eV all of them do, a spread of 0.14 eV. The first polarisation lies at 10° from b and the last at 29° from a, 87° apart.", "Up to 8 eV, the mean ε₂, smoothed, has peaks of 3.0 at 1.7 eV, 3.9 at 2.8 eV, 2.7 at 4.1 eV and 2.0 at 5.6 eV.", "Light of 589 nm lies above the direct gap, so the index there is the real part of a complex one, which we haven't tested and which can change fast with the wavelength. The mean index rises by 0.0341 from 656 to 486 nm, for an Abbe number of 41.8, which doesn't count, since the crystal absorbs at or near those wavelengths.", "Sunlight (AM1.5G) offers 37.5 mA/cm² above the band gap of 1.25 eV, of which a film 500 nm thick on a mirror, with no reflection at its front, absorbs 37.4. With only the radiative loss of a perfect absorber with that gap, a film's efficiency would be 32.9%. That is as uncertain as the absorption near the edge.", "The shift exceeds the gap that it corrects, so the strength of the absorption near the edge is uncertain. Where that absorption is strong, the index is uncertain too, even at long wavelengths. In a magnet one shift for all transitions is crude, and those within an ion's own shell, which colour many such crystals, are missing."]}, "run_times": {"this_property": ["HSE06 single point with band energies (48 atoms, 16 k-points, bands at 7 k-points, spin-polarised): 2.2 min on 32 vCPUs (AMD EPYC).", "r²SCAN+U single point with independent-particle optics, 2 runs (48 atoms, 72 k-points, spin-polarised): 2.4 min (1 k-point for the optics, 74 empty bands) and 3.4 h (150 empty bands) on 16 vCPUs (AMD EPYC).", "Together these used 55 vCPU-hours."]}}